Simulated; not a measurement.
{"formula": "CaP2O6", "space_group": "P2_1/c", "property": "surface energy and band edges", "of": {"face": "(0 1 1)", "termination": "O, with O (out of CaO) at 0.18 Å, Ca at 0.52 Å, Ca (out of CaO) at 0.71 Å, PO3 at 1.35 Å, 2 O at 1.50 Å, P at 1.59 Å and 3 O at 1.87 Å beneath it as cut"}, "method": {"name": "r²SCAN on a slab, with HSE06 for the band edges that are marked so", "program": "dft", "known_error": "In our tests on ten faces, ionisation energies were on average 0.4 eV off in HSE06 and 0.8 in r²SCAN, and up to 1.1 and 1.7 too low (MgO), and seven faces' affinities 0.3 and 0.4 eV off on average, and up to 0.9 and 1.2; the surface energy is untested."}, "notes": ["The band edges are the crystal's own, and leave out the face's states in the gap.", "The cut isn't flat, but goes round some atoms.", "The cut breaks 18.4 Ca–O (2.36 to 2.70 Å) bonds per nm², for the two new faces together.", "The slab is bare and stoichiometric. A learned potential (PET-OMat) chose its cut and starting positions, from which r²SCAN relaxed it, with its middle held. A reconstruction may have been missed.", "The remaining notes are on the crystal's structure and ground state.", "The gap in r²SCAN is typically 20 to 30% too narrow, by our tests."], "caution": "Some of these results are doubtful; see the notes after them.", "structure": {"cell": {"a": 7.002, "b": 7.732, "c": 16.988, "beta": 90.39}, "sites": [["Ca", "4e", 0.0174, 0.1348, 0.3282], ["Ca", "4e", 0.4759, 0.6132, 0.1035], ["P", "4e", 0.1403, 0.1996, 0.537], ["P", "4e", 0.2187, 0.0085, 0.145], ["P", "4e", 0.2673, 0.7138, 0.9115], ["P", "4e", 0.3717, 0.5004, 0.3051], ["O", "4e", 0.0579, 0.0658, 0.1952], ["O", "4e", 0.0819, 0.7417, 0.9626], ["O", "4e", 0.1797, 0.0548, 0.5931], ["O", "4e", 0.1948, 0.1782, 0.4531], ["O", "4e", 0.2231, 0.676, 0.6187], ["O", "4e", 0.2334, 0.1234, 0.0669], ["O", "4e", 0.24, 0.5928, 0.8436], ["O", "4e", 0.2977, 0.5926, 0.3835], ["O", "4e", 0.2994, 0.5802, 0.2312], ["O", "4e", 0.3427, 0.1886, 0.8182], ["O", "4e", 0.4084, 0.0543, 0.1916], ["O", "4e", 0.4254, 0.661, 0.9662]], "relaxed_in": "r²SCAN", "starting_structure": "a measured one from the Crystallography Open Database", "slab": {"atoms": 216, "thickness_A": 21.1, "surface_cell": {"a": 7.0, "b": 18.66, "gamma": 89.6}}}, "values": {"surface_energy_J_per_m2": 0.76, "ionisation_energy_eV": 7.94, "electron_affinity_eV": 1.57, "ionisation_energy_hse06_eV": 8.82, "electron_affinity_hse06_eV": 1.25, "gap_at_face_eV": 4.69, "filled_surface_states_above_valence_top_eV": 1.42, "empty_surface_states_below_conduction_bottom_eV": 0.26, "tensile_surface_stress_averaged_over_directions_N_per_m": -0.3, "outer_atoms_move_out_from_slab_middle_A": {"O": 0.04}}, "ground_state": {"method": "r²SCAN", "program": "dft", "energy_above_hull_meV_per_atom": 0, "magnetic_order": "none"}, "notes_on_the_results": {"notes": ["The gap at the face isn't converged with thickness: a thinner slab's is at most 4.35 eV.", "The gap is wider than any in our tests, so the band edges may be off by more than in those."]}, "run_times": {"this_property": ["The learned potential PET-OMat, first guess at the structure, which DFT may not use (72 atoms): 13 s on 4 vCPUs (Intel Xeon).", "The learned potential PET-OMat, screening and relaxations of candidate slabs, 6 runs: from 10 s (at most 128 atoms) to 32 min (at most 200 atoms, 9 faces) on 16 vCPUs, summing to 51 min.", "r²SCAN relaxation in a fixed cell (72 atoms, 9 k-points, cell with vacuum, 7 steps): 5 s on one H100 GPU.", "r²SCAN relaxation in a fixed cell, 4 runs (cell with vacuum): from 96 s (144 atoms, 9 k-points, 8 steps) to 3.0 min (144 atoms, 3 k-points, 6 steps) on 16 vCPUs, summing to 9.1 min.", "r²SCAN single point, 3 runs (72 atoms): from 32 s (18 k-points) to 71 s (9 k-points, cell with vacuum) on 4 vCPUs (Intel Xeon 6975P-C), summing to 2.4 min.", "r²SCAN single point, 7 runs: from 12 s (72 atoms, 4 k-points, cell with vacuum) to 6.3 min (216 atoms, 6 k-points, cell with vacuum) on 16 vCPUs, summing to 9.8 min.", "r²SCAN single point with band energies, 4 runs: from 10 s (72 atoms, 9 k-points, bands at 1 k-point) to 7.0 min (216 atoms, 6 k-points, bands at 11 k-points, cell with vacuum) on 16 vCPUs, summing to 14 min.", "HSE06 single point with band energies (72 atoms, 9 k-points, bands at 2 k-points): 1.8 min on 32 vCPUs (Intel Xeon).", "HSE06 single point, 2 runs (cell with vacuum): 65 s (72 atoms, 4 k-points) and 3.1 min (144 atoms, 2 k-points) on 16 vCPUs (AMD EPYC).", "Together these used 25 vCPU-hours and 5 s of an H100.", "These runs were for 3 cuts of its faces together."]}}